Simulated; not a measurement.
{"series": "O in place of N, in a stack of monoclinic ZrO₂(010) between TiN(001) electrodes with 5.5 more O per nm², by its depth", "what_changes": "its depth", "about": "These values are gathered from the members' own records, and the series may have further members that aren't given here. A pair of members is compared in the methods that have both. The methods disagree on it if two put it in opposite orders, each by more than any stated margin, and it's otherwise too close to tell if one is within that margin. Signs are counted likewise. A percentage is null where the mean size is within the margin. Agreement between methods doesn't show that they're right.", "quantities": [{"quantity": "the formation energy at the electrode's Fermi level, with atoms from their elements, in eV", "methods_and_checks": ["Plane-wave PAW DFT, with waves that fade out about a cutoff of 510 eV and end at 561, a shifted 2×2×1 k-mesh and 0.2 eV of Gaussian smearing, extrapolated to none. The meta-GGA r²SCAN relaxed all the atoms, and so did the screened hybrid HSE06 for a defect that was put over 3.5 Å into the oxide. The other values, with the meta-GGA LAK's and the GGA PBEsol's, are single points on r²SCAN's structures. Each functional's last run had a search for lower electronic states, and a free spin unless a note says otherwise. A hybrid gives the oxide the widest gap of these, and is the least suited to the metal. Against 10 measured barriers for electrons, in stacks with stoichiometric interfaces, HSE06 was 1.34 eV off on average (42% of their size), mostly too low. That failed our check, as it did no better between like cases than predicting no change. Against 8 measured barriers for electrons, in stacks with oxidised interfaces, HSE06 was 0.80 eV off on average (25% of their size), mostly too low. That failed our check, as it did no better between like cases than predicting no change. A defect's shift of the barrier had the measured sign in 9 of 9 cases in HSE06, as a median over sites, though 7 of those medians were under 0.1 eV. No formation energy or size of a shift was checked. The cell is neutral, so any charge on the defect comes from the electrodes, whose Fermi level sets it. Every value is for this cell's 9.2 × 10¹³ defects per cm², with no correction to a lone defect. Inside the oxide that density favours smaller charges, lowers a positive defect's levels and raises a negative one's. No value has vibrations or temperature."], "members": [{"member": "4.3 Å inside the electrode from interface 1, where N53 had six Ti", "HSE06": -1.49, "LAK": -1.67, "r²SCAN": -1.65, "PBEsol": -1.54}, {"member": "in the electrode's outer plane at interface 1, where N100 had five Ti", "HSE06": -2.4, "LAK": -2.56, "r²SCAN": -2.53, "PBEsol": -2.49}], "agreement": {"margin": 0.05, "all methods": {"on_each_member's_sign": {"agree": 2, "disagree": 0}, "on_each_pair's_order": {"agree": 1, "disagree": 0}}, "LAK against HSE06": {"on_each_member's_sign": {"agree": 2, "disagree": 0}, "on_each_pair's_order": {"agree": 1, "disagree": 0}, "mean_difference": -0.17, "mean_absolute_difference_as_percent_of_the_mean_size": 8.7, "mean_absolute_difference_in_changes_between_members_as_percent_of_their_mean_size": 2.2}, "r²SCAN against HSE06": {"on_each_member's_sign": {"agree": 2, "disagree": 0}, "on_each_pair's_order": {"agree": 1, "disagree": 0}, "mean_difference": -0.145, "mean_absolute_difference_as_percent_of_the_mean_size": 7.5, "mean_absolute_difference_in_changes_between_members_as_percent_of_their_mean_size": 3.3}, "PBEsol against HSE06": {"on_each_member's_sign": {"agree": 2, "disagree": 0}, "on_each_pair's_order": {"agree": 1, "disagree": 0}, "mean_difference": -0.07, "mean_absolute_difference_as_percent_of_the_mean_size": 3.6, "mean_absolute_difference_in_changes_between_members_as_percent_of_their_mean_size": 4.4}}}, {"quantity": "the shift of the electron barrier at the nearer interface, in eV", "methods_and_checks": ["Plane-wave PAW DFT, with waves that fade out about a cutoff of 510 eV and end at 561, a shifted 2×2×1 k-mesh and 0.2 eV of Gaussian smearing, extrapolated to none. The meta-GGA r²SCAN relaxed all the atoms, and so did the screened hybrid HSE06 for a defect that was put over 3.5 Å into the oxide. The other values, with the meta-GGA LAK's and the GGA PBEsol's, are single points on r²SCAN's structures. Each functional's last run had a search for lower electronic states, and a free spin unless a note says otherwise. A hybrid gives the oxide the widest gap of these, and is the least suited to the metal. Against 10 measured barriers for electrons, in stacks with stoichiometric interfaces, HSE06 was 1.34 eV off on average (42% of their size), mostly too low. That failed our check, as it did no better between like cases than predicting no change. Against 8 measured barriers for electrons, in stacks with oxidised interfaces, HSE06 was 0.80 eV off on average (25% of their size), mostly too low. That failed our check, as it did no better between like cases than predicting no change. A defect's shift of the barrier had the measured sign in 9 of 9 cases in HSE06, as a median over sites, though 7 of those medians were under 0.1 eV. No formation energy or size of a shift was checked. The cell is neutral, so any charge on the defect comes from the electrodes, whose Fermi level sets it. Every value is for this cell's 9.2 × 10¹³ defects per cm², with no correction to a lone defect. Inside the oxide that density favours smaller charges, lowers a positive defect's levels and raises a negative one's. No value has vibrations or temperature."], "members": [{"member": "4.3 Å inside the electrode from interface 1, where N53 had six Ti", "HSE06": -0.02, "LAK": -0.02, "r²SCAN": -0.02, "PBEsol": -0.02}, {"member": "in the electrode's outer plane at interface 1, where N100 had five Ti", "HSE06": 0.02, "LAK": -0.01, "r²SCAN": -0.01, "PBEsol": -0.01}], "agreement": {"margin": 0.02, "all methods": {"on_each_member's_sign": {"agree": 0, "disagree": 0, "too_close_to_tell": 2}, "on_each_pair's_order": {"agree": 0, "disagree": 0, "too_close_to_tell": 1}}, "LAK against HSE06": {"on_each_member's_sign": {"agree": 0, "disagree": 0, "too_close_to_tell": 2}, "on_each_pair's_order": {"agree": 0, "disagree": 0, "too_close_to_tell": 1}, "mean_difference": -0.015, "mean_absolute_difference_as_percent_of_the_mean_size": null, "mean_absolute_difference_in_changes_between_members_as_percent_of_their_mean_size": 75.0}, "r²SCAN against HSE06": {"on_each_member's_sign": {"agree": 0, "disagree": 0, "too_close_to_tell": 2}, "on_each_pair's_order": {"agree": 0, "disagree": 0, "too_close_to_tell": 1}, "mean_difference": -0.015, "mean_absolute_difference_as_percent_of_the_mean_size": null, "mean_absolute_difference_in_changes_between_members_as_percent_of_their_mean_size": 75.0}, "PBEsol against HSE06": {"on_each_member's_sign": {"agree": 0, "disagree": 0, "too_close_to_tell": 2}, "on_each_pair's_order": {"agree": 0, "disagree": 0, "too_close_to_tell": 1}, "mean_difference": -0.015, "mean_absolute_difference_as_percent_of_the_mean_size": null, "mean_absolute_difference_in_changes_between_members_as_percent_of_their_mean_size": 75.0}}}]}